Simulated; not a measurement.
{"formula": "HfZr", "space_group": "C2/m", "property": "Bader charges", "method": {"name": "r²SCAN, with Bader's analysis of the density", "program": "our DFT code", "known_error": "In our tests on over 100 crystals, our DFT code's and VASP's mean charges of an element differed by 0.01 e in the median, and by about 0.3 e at most, in perchlorates, where our DFT code's match a calculation with all the electrons."}, "notes": ["A Bader charge is not an oxidation state: in a salt it's usually smaller, and in an alloy it also counts how the atoms share the space.", "Our own script averages the atoms' charges, and gives any maximum of the density on a bond between two like atoms of a non-metal or metalloid to those atoms.", "Electrons between the atoms, as in an electride, count as an atom's unless the density has a maximum there.", "The values leave out spin–orbit coupling."], "values": {"mean_charges_e": {"Hf": -0.37, "Zr": 0.37}, "mean_basin_volumes_Å3": {"Hf": 25.1, "Zr": 20.8}}, "structure": {"cell": {"a": 11.612, "b": 3.22, "c": 5.588, "beta": 118.6}, "sites": [["Hf", "4i", 0.1262, 0, 0.4611], ["Zr", "4i", 0.3764, 0, 0.0436]], "relaxed_in": "r²SCAN", "starting_structure": "a calculated one from the Alexandria database"}, "ground_state": {"method": "r²SCAN", "program": "our DFT code", "energy_above_hull_meV_per_atom": 35, "magnetic_order": "none"}, "run_times": {"this_property": ["Our DFT code, r²SCAN single point with Bader charges (4 atoms, 2,304 k-points): 12 s on 16 vCPUs (AMD EPYC)."]}}